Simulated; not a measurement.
{"formula": "C10H6Cu3N16O4", "space_group": "P2_1/c", "property": "magnetic ordering temperature, exchange couplings and magnons", "method": {"name": "r²SCAN+rVV10 fit to collinear orders' energies, with a classical Monte Carlo", "program": "The DFT code and UppASD 6.0.2", "known_error": "Our tests had too few crystals with such spins to give its error."}, "notes": ["The couplings are from the energies of collinear orders, with the relaxed crystal held. 20 runs were made, in cells of up to 156 atoms. The k-meshes have 6 to 12 points.", "This fit gave KCuF₃ five times its measured temperature, so with spins on Cu its temperatures may be far too high.", "The Curie–Weiss temperature is much rougher than an ordering temperature, and can have the wrong sign where couplings compete.", "A coupling's neighbours are the number of such pairs that an atom of its first site has, on average.", "With the same couplings, quantum spins S would have mean-field and Curie–Weiss temperatures (S + 1)/S times as large as these classical ones.", "An element's sites are numbered as they come in the structure.", "The remaining notes are on the crystal's structure and ground state.", "r²SCAN makes azides too stable beside N₂. So an azide can seem stable though the real one would release energy by giving off N₂.", "Without a U, the gap in r²SCAN+rVV10 of a compound with moments on an open d shell can be several times too narrow.", "r²SCAN+rVV10 can choose the wrong magnetic order, or give one to a crystal that really has none."], "caution": "Some of these results are doubtful; see the notes after them.", "values": {"neel_temperature_K": 8.8, "mean_field_temperature_K": 47, "curie_weiss_temperature_K": -9.9, "model_keeps_the_order": true, "magnon_bandwidth_meV": 35, "fastest_magnon_speed_km_per_s": 9.5, "mean_spins_with_what_they_induce_μB": {"Cu1": 1.0, "Cu2": 1.0}, "chief_couplings": [{"pair": "Cu2–Cu2", "distance_Å": 3.22, "neighbours": 1, "spins": "parallel", "J_meV": 0.21}, {"pair": "Cu2–Cu2", "distance_Å": 6.74, "neighbours": 1, "spins": "parallel", "J_meV": -0.19}, {"pair": "Cu2–Cu2", "distance_Å": 7.35, "neighbours": 2, "spins": "opposed", "J_meV": -0.27}, {"pair": "Cu1–Cu2", "distance_Å": 3.37, "neighbours": 2, "spins": "parallel", "J_meV": 3.27}, {"pair": "Cu1–Cu2", "distance_Å": 5.41, "neighbours": 2, "spins": "opposed", "J_meV": -5.01}, {"pair": "Cu1–Cu2", "distance_Å": 5.99, "neighbours": 2, "spins": "parallel", "J_meV": 0.07}]}, "structure": {"cell": {"a": 7.354, "b": 14.802, "c": 9.167, "beta": 122.14}, "sites": [["Cu", "2a", 0, 0, 0], ["Cu", "4e", 0.1386, 0.0164, 0.705], ["C", "4e", 0.2348, 0.6698, 0.6655], ["C", "4e", 0.3855, 0.1772, 0.6911], ["C", "4e", 0.4217, 0.7198, 0.7583], ["C", "4e", 0.4318, 0.5474, 0.6765], ["C", "4e", 0.4404, 0.0467, 0.1178], ["O", "4e", 0.2724, 0.0911, 0.0346], ["O", "4e", 0.3747, 0.5705, 0.3481], ["N", "4e", 0.0499, 0.0451, 0.2348], ["N", "4e", 0.066, 0.1261, 0.254], ["N", "4e", 0.0787, 0.596, 0.968], ["N", "4e", 0.0856, 0.2028, 0.2724], ["N", "4e", 0.2421, 0.5833, 0.6263], ["N", "4e", 0.2606, 0.5958, 1.0011], ["N", "4e", 0.3824, 0.091, 0.7336], ["N", "4e", 0.4382, 0.5975, 0.0423], ["H", "4e", 0.0781, 0.6972, 0.6251], ["H", "4e", 0.2318, 0.2108, 0.6173], ["H", "4e", 0.4172, 0.7109, 0.2935]], "relaxed_in": "r²SCAN+rVV10", "starting_structure": "a measured one from the Crystallography Open Database"}, "ground_state": {"method": "r²SCAN+rVV10", "program": "dft", "energy_above_hull_meV_per_atom": 362, "magnetic_order": "antiferromagnetic"}, "notes_on_the_results": {"notes": ["They are fitted to E = −Σ J e·e over pairs of unit vectors, so a positive J favours parallel spins. There are 10 couplings, out to 7.4 Å, which take in those of longer bonds. Of the couplings, 4 are too small to tell from none, and taken as none. The fit misses the energies by 0.07 meV per spin, where those energies span 11 meV per spin. With only 7 of the couplings it misses by 0.16, so the others may be standing in for something else, and the results are rough.", "All of one atom's couplings add up to: Cu1 +16.7, Cu2 +8.92 meV. In such a sum each counts as positive where it favours this order. In the model, parallel spins lie 7.0 meV per spin above this order, with the structure held.", "In the model this order is stable against every small turn, so no spiral, canting or other order lies lower.", "In one direction its order has next to no stiffness, since its layers or chains are hardly coupled or since couplings cancel, and a lone layer or chain of such spins never quite orders. So the Monte Carlo's figure is only an estimate: the temperature at which the order spreads across the finite sample that was simulated, or across one of its layers. Whether and where the real crystal orders would depend on its anisotropy and on quantum fluctuations, which are left out.", "The magnons are from linear spin-wave theory without anisotropy. The long waves' speed in the slowest direction couldn't be settled.", "The remaining notes are on the crystal's structure and ground state.", "Its volume ends 6% smaller than in the measured structure from which it began. The calculation leaves out thermal and zero-point expansion."]}, "run_times": {"this_property": ["r²SCAN+rVV10 single point, 20 runs (spin-polarised): from 19 s (78 atoms, 12 k-points) to 72 s (156 atoms, 6 k-points) on 16 vCPUs, summing to 13 min.", "UppASD, classical Heisenberg Monte Carlo temperature scan with the model's ground state and spin waves (12 spins and 40 couplings per cell, supercells of some thousands of spins): 52 s on 16 vCPUs (AMD EPYC).", "Together these used 3.7 vCPU-hours."]}}